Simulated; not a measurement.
{"material": "amorphous Nd₂O₃ on InP", "family": "amorphous insulators on silicon, germanium and other cubic channels", "design": {"channel": "InP", "host": "Nd", "guest": null, "share": 0.4, "nitrogen": 0}, "what": "one periodic stack of amorphous Nd₂O₃ and InP(001), with two interfaces", "formula": "In48Nd52O90P40", "method": "A stack is periodic, with two abrupt interfaces on InP(001), and has no native oxide, interlayer, hydrogen or fixed charge. Both of the channel's faces end in In. The insulator has just enough extra anions to take the electrons of the faces' cut bonds. The insulator was melted and quenched between the faces by the learned potential PET-MAD, with every mass set to 25 u, under restraints that keep the channel whole, its back bonds free of anions, the anions apart and the film unpolarised. Then r²SCAN relaxed it for up to about eight steps at one k-point, with the channel's inner planes held, and lined up the two sides by the potentials at their atoms. The insulator's edges are medians over 6 cells of the glass alone, which PET-MAD quenched and r²SCAN relaxed. They are from PBE0 with 1/ε∞ of exact exchange, in one snapshot of PET-MAD's zero-point and 300 K vibrations. The channel's edges are HSE06's at r²SCAN's lattice, with the valence edge raised as spin–orbit coupling raises r²SCAN's. The code is our DFT code, but for the channel's lattice and spin–orbit shift and the glass's ε∞, which are VASP's.", "check_against_measurements": {"summary": "This method failed its check, against internal photoemission from one group on 12 channels and photoemission from seven groups on silicon. Between channels, a change in the insulator's conduction edge over the channel's valence edge was 0.68 eV off (root mean square), where 0.5 was allowed and predicting no change gives 0.70. A change of insulator was 0.69 eV off for electrons, against 0.64, and 0.87 for holes, against 0.92. Without silica, both were about twice as far off as predicting no change. Against internal photoemission, the conduction edges of insulators other than silica lay 0.5 eV too low on silicon, on average, and 0.5 eV too high on germanium. Barriers for holes were 0.7 eV too high on average, and Al₂O₃'s and HfO₂'s on silicon 0.9 to 2.3 eV too high. Nine of the alloy channels weren't compared, SiGe among them. The channel's gap, which the barrier for electrons subtracts, is unchecked, as are the density, the permittivity and the bonds.", "properties": {}}, "known_limit": "Where our DFT code holds a lanthanide's 4f shell in the core, it uses pslibrary's PAW files with an added f projector. That projector was set by agreement with VASP, so a repeat in VASP isn't wholly independent.", "caveats": ["The potential feels no long-range field, and it sets where the ions near the interface end up, and so the interface's dipole. Melting eight pairs again in r²SCAN moved their mean barriers by up to 0.7 eV, and the standard errors leave that out.", "A stack has a gap if r²SCAN gives it over 0.3 eV at its one k-point. The others are averaged in, and the mean is unsound if they are the majority.", "The learned potential treated Nd as La. DFT has Nd with its 4f shell in the core, so the edges leave out any 4f levels.", "By our own rule, a cell is partly crystallised if its cations' strongest Bragg peak is over half a perfect crystal's. Glassy ones have 0.15 to 0.4 of it, and some lie between.", "The hybrid's gaps of these glasses can miss those of real films by about 2 eV either way. Silica's is 9.9 eV against a measured 8.9 (Afanas'ev and Stesmans, 2000)."], "this_stack": {"electron_barrier_ev": 2.109, "hole_barrier_ev": 1.514, "r2scan_gap_at_one_k_point_ev": 1.698}, "mean_of_all_stacks": {"electron_barrier_ev": 2.23, "hole_barrier_ev": 1.393, "percent_with_a_gap": 100.0}, "partly_crystallised": false, "strongest_bragg_peak_of_the_cations": 0.345, "mean_atom_of_the_channel_faces": {"bonds_to_insulator_anions": 2.25, "bonds_to_insulator_cations": 0.0, "bonds_along_the_face": 0.0, "share_with_under_four_bonds": 0.0}, "largest_force_left_ev_angstrom": 0.146, "quench_ps": 13.8, "structure_from_learned_potential": {"lattice_angstrom": [[11.81, 0.0, 0.0], [0.0, 11.81, 0.0], [0.0, 0.0, 35.227]], "sites_fractional": [["In", 0.0117, 0.0173, 0.4188], ["In", 0.2469, 0.2363, 0.4205], ["In", 0.9991, 0.5043, 0.4215], ["In", 0.2242, 0.7316, 0.4182], ["In", 0.5489, 0.049, 0.4222], ["In", 0.7736, 0.269, 0.4179], ["In", 0.5049, 0.5258, 0.4177], ["In", 0.7512, 0.7278, 0.4175], ["P", 0.1314, 0.3755, 0.3812], ["P", 0.3846, 0.1207, 0.3795], ["P", 0.1184, 0.876, 0.3775], ["P", 0.3688, 0.6312, 0.3762], ["P", 0.6232, 0.3803, 0.3803], ["P", 0.8815, 0.1315, 0.3768], ["P", 0.6373, 0.885, 0.3822], ["P", 0.8784, 0.617, 0.3744], ["In", 0.0068, 0.2561, 0.3352], ["In", 0.252, 0.9982, 0.336], ["In", 0.9987, 0.7505, 0.3343], ["In", 0.2501, 0.4987, 0.3351], ["In", 0.501, 0.2522, 0.3358], ["In", 0.7541, 0.0027, 0.3353], ["In", 0.5046, 0.7591, 0.3369], ["In", 0.7472, 0.4977, 0.3343], ["P", 0.125, 0.125, 0.2933], ["P", 0.375, 0.375, 0.2933], ["P", 0.125, 0.625, 0.2933], ["P", 0.375, 0.875, 0.2933], ["P", 0.625, 0.125, 0.2933], ["P", 0.875, 0.375, 0.2933], ["P", 0.625, 0.625, 0.2933], ["P", 0.875, 0.875, 0.2933], ["In", 0.0, 0.0, 0.2514], ["In", 0.25, 0.25, 0.2514], ["In", 0.0, 0.5, 0.2514], ["In", 0.25, 0.75, 0.2514], ["In", 0.5, 0.0, 0.2514], ["In", 0.75, 0.25, 0.2514], ["In", 0.5, 0.5, 0.2514], ["In", 0.75, 0.75, 0.2514], ["P", 0.125, 0.375, 0.2095], ["P", 0.375, 0.125, 0.2095], ["P", 0.125, 0.875, 0.2095], ["P", 0.375, 0.625, 0.2095], ["P", 0.625, 0.375, 0.2095], ["P", 0.875, 0.125, 0.2095], ["P", 0.625, 0.875, 0.2095], ["P", 0.875, 0.625, 0.2095], ["In", 0.0, 0.25, 0.1676], ["In", 0.25, 0.0, 0.1676], ["In", 0.0, 0.75, 0.1676], ["In", 0.25, 0.5, 0.1676], ["In", 0.5, 0.25, 0.1676], ["In", 0.75, 0.0, 0.1676], ["In", 0.5, 0.75, 0.1676], ["In", 0.75, 0.5, 0.1676], ["P", 0.125, 0.125, 0.1257], ["P", 0.375, 0.375, 0.1257], ["P", 0.125, 0.625, 0.1257], ["P", 0.375, 0.875, 0.1257], ["P", 0.625, 0.125, 0.1257], ["P", 0.875, 0.375, 0.1257], ["P", 0.625, 0.625, 0.1257], ["P", 0.875, 0.875, 0.1257], ["In", 0.9947, 0.0053, 0.0819], ["In", 0.2476, 0.2512, 0.0826], ["In", 0.0055, 0.4955, 0.0851], ["In", 0.2555, 0.7416, 0.0836], ["In", 0.493, 0.0091, 0.0835], ["In", 0.7577, 0.2426, 0.0834], ["In", 0.4993, 0.5001, 0.0834], ["In", 0.7434, 0.7571, 0.0853], ["P", 0.1147, 0.366, 0.0408], ["P", 0.3706, 0.1326, 0.0357], ["P", 0.1219, 0.8673, 0.0441], ["P", 0.3722, 0.6102, 0.0374], ["P", 0.627, 0.3677, 0.043], ["P", 0.8792, 0.1328, 0.034], ["P", 0.6279, 0.8904, 0.0429], ["P", 0.8712, 0.6246, 0.0468], ["In", 0.987, 0.2746, 0.9836], ["In", 0.2535, 0.9796, 0.0012], ["In", 0.0014, 0.7305, 0.005], ["In", 0.2163, 0.4789, 0.9894], ["In", 0.5243, 0.2429, 0.9948], ["In", 0.7286, 0.0257, 0.9949], ["In", 0.4847, 0.7737, 0.0093], ["In", 0.7713, 0.4828, 0.0069], ["O", 0.9131, 0.5789, 0.7746], ["O", 0.3201, 0.124, 0.7697], ["O", 0.0643, 0.2855, 0.5333], ["O", 0.3816, 0.599, 0.8198], ["O", 0.8389, 0.7182, 0.4672], ["Nd", 0.7049, 0.9463, 0.8368], ["O", 0.0389, 0.3876, 0.8655], ["O", 0.1044, 0.6117, 0.9768], ["O", 0.3138, 0.3477, 0.7149], ["O", 0.3699, 0.7122, 0.6147], ["O", 0.1319, 0.3538, 0.953], ["Nd", 0.1496, 0.1179, 0.6103], ["Nd", 0.5494, 0.3397, 0.4895], ["O", 0.6787, 0.657, 0.6798], ["O", 0.4138, 0.742, 0.5385], ["Nd", 0.2535, 0.3306, 0.526], ["O", 0.8429, 0.1457, 0.5245], ["Nd", 0.0269, 0.9783, 0.8185], ["O", 0.6491, 0.026, 0.5618], ["Nd", 0.4383, 0.561, 0.5736], ["O", 0.7323, 0.2743, 0.8774], ["O", 0.04, 0.9774, 0.7496], ["O", 0.3401, 0.2393, 0.47], ["O", 0.4943, 0.4958, 0.6325], ["Nd", 0.1402, 0.7984, 0.7468], ["Nd", 0.9643, 0.9639, 0.9255], ["Nd", 0.2058, 0.754, 0.9393], ["Nd", 0.3371, 0.5153, 0.7517], ["O", 0.3473, 0.1878, 0.6274], ["O", 0.3131, 0.2686, 0.8831], ["O", 0.0423, 0.7597, 0.6901], ["O", 0.8928, 0.375, 0.4463], ["Nd", 0.7519, 0.7427, 0.9309], ["Nd", 0.8784, 0.3592, 0.5142], ["O", 0.692, 0.2424, 0.7622], ["O", 0.8441, 0.5825, 0.8911], ["O", 0.6298, 0.525, 0.7905], ["Nd", 0.3778, 0.4289, 0.8549], ["O", 0.5332, 0.3519, 0.9468], ["O", 0.3127, 0.8345, 0.4552], ["Nd", 0.0054, 0.5336, 0.7093], ["Nd", 0.7236, 0.6251, 0.744], ["O", 0.6069, 0.1163, 0.966], ["O", 0.5569, 0.5158, 0.8823], ["O", 0.5728, 0.9914, 0.788], ["O", 0.2884, 0.849, 0.7895], ["O", 0.3333, 0.5756, 0.6888], ["O", 0.8998, 0.8796, 0.8647], ["O", 0.8835, 0.8154, 0.5396], ["Nd", 0.303, 0.023, 0.4828], ["O", 0.9819, 0.1624, 0.6394], ["Nd", 0.5128, 0.1589, 0.7619], ["Nd", 0.0065, 0.7772, 0.4898], ["O", 0.3996, 0.9635, 0.5876], ["O", 0.7812, 0.9319, 0.949], ["O", 0.1431, 0.1082, 0.4472], ["Nd", 0.5723, 0.662, 0.8336], ["O", 0.9412, 0.5391, 0.5284], ["O", 0.7353, 0.7506, 0.8042], ["Nd", 0.5603, 0.8427, 0.5804], ["O", 0.866, 0.3828, 0.6099], ["Nd", 0.999, 0.9873, 0.6831], ["Nd", 0.3205, 0.4093, 0.6506], ["Nd", 0.2016, 0.7013, 0.6528], ["O", 0.4545, 0.3206, 0.5442], ["O", 0.0624, 0.7854, 0.8093], ["Nd", 0.4802, 0.9068, 0.9182], ["Nd", 0.681, 0.3545, 0.8148], ["Nd", 0.2495, 0.184, 0.826], ["O", 0.1565, 0.9172, 0.5138], ["O", 0.6919, 0.5653, 0.9619], ["O", 0.8367, 0.9458, 0.6364], ["O", 0.3829, 0.0824, 0.9253], ["O", 0.1133, 0.7001, 0.5898], ["Nd", 0.0484, 0.4194, 0.7981], ["Nd", 0.4444, 0.8773, 0.7534], ["Nd", 0.7642, 0.644, 0.5286], ["Nd", 0.9303, 0.2243, 0.866], ["O", 0.1003, 0.6331, 0.4466], ["O", 0.6357, 0.7919, 0.8798], ["Nd", 0.486, 0.7653, 0.4785], ["O", 0.9793, 0.1677, 0.9351], ["O", 0.1158, 0.6613, 0.885], ["Nd", 0.7274, 0.5377, 0.6306], ["Nd", 0.8831, 0.183, 0.7632], ["O", 0.1763, 0.9185, 0.6247], ["Nd", 0.3592, 0.9836, 0.6595], ["O", 0.707, 0.1688, 0.642], ["O", 0.0135, 0.3351, 0.7305], ["O", 0.5526, 0.7444, 0.9548], ["O", 0.2718, 0.1386, 0.5437], ["O", 0.116, 0.5122, 0.6533], ["Nd", 0.4893, 0.5518, 0.9476], ["Nd", 0.7239, 0.9877, 0.5022], ["Nd", 0.2433, 0.7298, 0.8387], ["O", 0.5069, 0.981, 0.4755], ["Nd", 0.0352, 0.5116, 0.9162], ["O", 0.8765, 0.3284, 0.8106], ["O", 0.5227, 0.7035, 0.7419], ["O", 0.3557, 0.8538, 0.9778], ["O", 0.8472, 0.0932, 0.7055], ["Nd", 0.4911, 0.6901, 0.6717], ["O", 0.6425, 0.8138, 0.5163], ["O", 0.9356, 0.9629, 0.4688], ["O", 0.2524, 0.3792, 0.8045], ["O", 0.6606, 0.1647, 0.4507], ["O", 0.8587, 0.0786, 0.82], ["O", 0.6059, 0.6548, 0.4385], ["Nd", 0.0339, 0.087, 0.515], ["Nd", 0.6807, 0.0089, 0.676], ["Nd", 0.1848, 0.2094, 0.7302], ["O", 0.0043, 0.0249, 0.5751], ["O", 0.9676, 0.7797, 0.9498], ["O", 0.4502, 0.4936, 0.4725], ["O", 0.1611, 0.5842, 0.7555], ["O", 0.1771, 0.0879, 0.6801], ["O", 0.4964, 0.0387, 0.7085], ["O", 0.6239, 0.6454, 0.5807], ["Nd", 0.5219, 0.1947, 0.8976], ["O", 0.1534, 0.9731, 0.9517], ["Nd", 0.8265, 0.108, 0.592], ["O", 0.0767, 0.1989, 0.7963], ["Nd", 0.9491, 0.8179, 0.5992], ["O", 0.4927, 0.2824, 0.8279], ["Nd", 0.4583, 0.1494, 0.5779], ["Nd", 0.2031, 0.1651, 0.9259], ["Nd", 0.9044, 0.6919, 0.8333], ["Nd", 0.0284, 0.5093, 0.5897], ["O", 0.5794, 0.0277, 0.8767], ["O", 0.3361, 0.7966, 0.8916], ["Nd", 0.8591, 0.2867, 0.6679], ["O", 0.8747, 0.403, 0.965], ["O", 0.107, 0.0868, 0.8698], ["O", 0.5459, 0.8832, 0.6481], ["O", 0.3127, 0.8323, 0.7002], ["Nd", 0.7319, 0.4314, 0.9142], ["O", 0.8285, 0.4772, 0.6909], ["O", 0.2619, 0.4491, 0.5819], ["O", 0.6994, 0.441, 0.5139], ["O", 0.8726, 0.6366, 0.6023], ["Nd", 0.2547, 0.8347, 0.5676], ["O", 0.2992, 0.5516, 0.9406]]}, "structure_after_r2scan": {"lattice_angstrom": [[11.81, 0.0, 0.0], [0.0, 11.81, 0.0], [0.0, 0.0, 35.227]], "sites_fractional": [["In", 0.0099, 0.0154, 0.4202], ["In", 0.2367, 0.2366, 0.4243], ["In", 0.9719, 0.5327, 0.4307], ["In", 0.2316, 0.7365, 0.4202], ["In", 0.5424, 0.0521, 0.4246], ["In", 0.7703, 0.271, 0.4189], ["In", 0.5026, 0.5233, 0.4205], ["In", 0.7504, 0.7203, 0.4218], ["P", 0.1203, 0.3844, 0.3867], ["P", 0.3798, 0.1264, 0.3811], ["P", 0.1201, 0.8764, 0.3785], ["P", 0.3691, 0.6288, 0.3771], ["P", 0.6224, 0.3818, 0.3806], ["P", 0.8808, 0.1326, 0.3782], ["P", 0.6384, 0.8862, 0.3853], ["P", 0.873, 0.6219, 0.3734], ["In", 0.0093, 0.2602, 0.3377], ["In", 0.2533, 0.9996, 0.3371], ["In", 0.0004, 0.7518, 0.3349], ["In", 0.2455, 0.4945, 0.3378], ["In", 0.4999, 0.2519, 0.3367], ["In", 0.7535, 0.0017, 0.3368], ["In", 0.505, 0.7591, 0.3389], ["In", 0.7463, 0.4964, 0.3344], ["P", 0.125, 0.125, 0.2933], ["P", 0.375, 0.375, 0.2933], ["P", 0.125, 0.625, 0.2933], ["P", 0.375, 0.875, 0.2933], ["P", 0.625, 0.125, 0.2933], ["P", 0.875, 0.375, 0.2933], ["P", 0.625, 0.625, 0.2933], ["P", 0.875, 0.875, 0.2933], ["In", 0.0, 0.0, 0.2514], ["In", 0.25, 0.25, 0.2514], ["In", 0.0, 0.5, 0.2514], ["In", 0.25, 0.75, 0.2514], ["In", 0.5, 0.0, 0.2514], ["In", 0.75, 0.25, 0.2514], ["In", 0.5, 0.5, 0.2514], ["In", 0.75, 0.75, 0.2514], ["P", 0.125, 0.375, 0.2095], ["P", 0.375, 0.125, 0.2095], ["P", 0.125, 0.875, 0.2095], ["P", 0.375, 0.625, 0.2095], ["P", 0.625, 0.375, 0.2095], ["P", 0.875, 0.125, 0.2095], ["P", 0.625, 0.875, 0.2095], ["P", 0.875, 0.625, 0.2095], ["In", 0.0, 0.25, 0.1676], ["In", 0.25, 0.0, 0.1676], ["In", 0.0, 0.75, 0.1676], ["In", 0.25, 0.5, 0.1676], ["In", 0.5, 0.25, 0.1676], ["In", 0.75, 0.0, 0.1676], ["In", 0.5, 0.75, 0.1676], ["In", 0.75, 0.5, 0.1676], ["P", 0.125, 0.125, 0.1257], ["P", 0.375, 0.375, 0.1257], ["P", 0.125, 0.625, 0.1257], ["P", 0.375, 0.875, 0.1257], ["P", 0.625, 0.125, 0.1257], ["P", 0.875, 0.375, 0.1257], ["P", 0.625, 0.625, 0.1257], ["P", 0.875, 0.875, 0.1257], ["In", 0.0024, 0.9983, 0.0792], ["In", 0.2491, 0.2487, 0.0811], ["In", 0.0064, 0.4946, 0.0841], ["In", 0.2523, 0.7451, 0.0811], ["In", 0.4924, 0.0085, 0.0823], ["In", 0.7592, 0.241, 0.0824], ["In", 0.4982, 0.5014, 0.0828], ["In", 0.7429, 0.7569, 0.0841], ["P", 0.1099, 0.3597, 0.0396], ["P", 0.3736, 0.1305, 0.0337], ["P", 0.1346, 0.8741, 0.0371], ["P", 0.3674, 0.6042, 0.0366], ["P", 0.6324, 0.3722, 0.0432], ["P", 0.8749, 0.1256, 0.0325], ["P", 0.6208, 0.8851, 0.0405], ["P", 0.8729, 0.6251, 0.0454], ["In", 0.9772, 0.2636, 0.9811], ["In", 0.2788, 0.983, 0.9857], ["In", 0.0068, 0.7277, 0.0031], ["In", 0.2092, 0.4686, 0.9871], ["In", 0.528, 0.2487, 0.996], ["In", 0.7223, 0.0186, 0.9921], ["In", 0.48, 0.763, 0.0057], ["In", 0.7721, 0.4855, 0.0041], ["O", 0.9163, 0.5552, 0.7763], ["O", 0.3143, 0.1173, 0.7704], ["O", 0.0653, 0.269, 0.5289], ["O", 0.3768, 0.5745, 0.8184], ["O", 0.8586, 0.6642, 0.4647], ["Nd", 0.696, 0.9219, 0.8381], ["O", 0.023, 0.3683, 0.8664], ["O", 0.0934, 0.5968, 0.9735], ["O", 0.2881, 0.3487, 0.7148], ["O", 0.3687, 0.7019, 0.6155], ["O", 0.1229, 0.3377, 0.9509], ["Nd", 0.1516, 0.0968, 0.6145], ["Nd", 0.5552, 0.3329, 0.4932], ["O", 0.6766, 0.6507, 0.6842], ["O", 0.4221, 0.7286, 0.5392], ["Nd", 0.2574, 0.3117, 0.5309], ["O", 0.8426, 0.1398, 0.5278], ["Nd", 0.0154, 0.9598, 0.8195], ["O", 0.6424, 0.0234, 0.565], ["Nd", 0.4428, 0.5555, 0.5773], ["O", 0.723, 0.2617, 0.8784], ["O", 0.0223, 0.9639, 0.753], ["O", 0.331, 0.2283, 0.4733], ["O", 0.4944, 0.498, 0.6371], ["Nd", 0.1314, 0.7902, 0.7477], ["Nd", 0.9575, 0.9485, 0.9233], ["Nd", 0.1927, 0.7342, 0.9347], ["Nd", 0.3292, 0.5119, 0.7517], ["O", 0.3467, 0.1518, 0.6303], ["O", 0.3152, 0.2406, 0.8836], ["O", 0.0441, 0.7773, 0.6882], ["O", 0.8857, 0.3777, 0.4482], ["Nd", 0.7468, 0.7323, 0.9269], ["Nd", 0.882, 0.3471, 0.5136], ["O", 0.6822, 0.2076, 0.7655], ["O", 0.8379, 0.5696, 0.8903], ["O", 0.639, 0.4992, 0.7927], ["Nd", 0.3815, 0.4032, 0.8529], ["O", 0.5319, 0.3518, 0.9457], ["O", 0.3257, 0.839, 0.4555], ["Nd", 0.0103, 0.5032, 0.7122], ["Nd", 0.7299, 0.596, 0.745], ["O", 0.6109, 0.1263, 0.9646], ["O", 0.5506, 0.5049, 0.8804], ["O", 0.56, 0.9498, 0.7921], ["O", 0.2838, 0.8224, 0.7878], ["O", 0.3269, 0.5746, 0.6897], ["O", 0.8882, 0.8583, 0.8662], ["O", 0.897, 0.7903, 0.5398], ["Nd", 0.2994, 0.0195, 0.4856], ["O", 0.9761, 0.1546, 0.6399], ["Nd", 0.5103, 0.1177, 0.7673], ["Nd", 0.0082, 0.7844, 0.4893], ["O", 0.403, 0.9432, 0.5844], ["O", 0.7787, 0.9185, 0.9484], ["O", 0.1408, 0.0987, 0.4502], ["Nd", 0.5656, 0.6401, 0.8278], ["O", 0.941, 0.5157, 0.5341], ["O", 0.7347, 0.7319, 0.8032], ["Nd", 0.5637, 0.8327, 0.5807], ["O", 0.87, 0.3928, 0.6192], ["Nd", 0.9897, 0.9765, 0.6854], ["Nd", 0.3109, 0.4173, 0.6529], ["Nd", 0.1987, 0.7005, 0.6549], ["O", 0.4581, 0.2999, 0.5457], ["O", 0.056, 0.7711, 0.8097], ["Nd", 0.4655, 0.8756, 0.9121], ["Nd", 0.674, 0.3258, 0.815], ["Nd", 0.2382, 0.176, 0.8246], ["O", 0.1586, 0.9055, 0.5148], ["O", 0.687, 0.5628, 0.9599], ["O", 0.8358, 0.9346, 0.6366], ["O", 0.368, 0.0598, 0.9358], ["O", 0.1144, 0.6942, 0.5929], ["Nd", 0.0367, 0.3954, 0.8008], ["Nd", 0.4384, 0.846, 0.7523], ["Nd", 0.776, 0.6288, 0.5341], ["Nd", 0.913, 0.2069, 0.8663], ["O", 0.1019, 0.6472, 0.4486], ["O", 0.6226, 0.7723, 0.8769], ["Nd", 0.4951, 0.7722, 0.4816], ["O", 0.9697, 0.1533, 0.9328], ["O", 0.1065, 0.6363, 0.8826], ["Nd", 0.7325, 0.5384, 0.6352], ["Nd", 0.8772, 0.1581, 0.7652], ["O", 0.1897, 0.9066, 0.6244], ["Nd", 0.3679, 0.9643, 0.6589], ["O", 0.7093, 0.1636, 0.6428], ["O", 0.0024, 0.3117, 0.7278], ["O", 0.5524, 0.739, 0.9514], ["O", 0.2669, 0.1228, 0.5468], ["O", 0.1174, 0.5093, 0.6561], ["Nd", 0.4863, 0.5487, 0.9416], ["Nd", 0.7084, 0.0016, 0.5051], ["Nd", 0.2329, 0.6981, 0.8349], ["O", 0.5079, 0.9868, 0.479], ["Nd", 0.0183, 0.4961, 0.9155], ["O", 0.8674, 0.3055, 0.8104], ["O", 0.5053, 0.6673, 0.7466], ["O", 0.3493, 0.828, 0.9708], ["O", 0.837, 0.08, 0.7071], ["Nd", 0.489, 0.676, 0.6726], ["O", 0.6559, 0.8154, 0.5161], ["O", 0.9308, 0.9569, 0.4695], ["O", 0.2404, 0.3665, 0.808], ["O", 0.655, 0.1706, 0.4537], ["O", 0.8491, 0.058, 0.8224], ["O", 0.5992, 0.657, 0.4412], ["Nd", 0.0314, 0.0779, 0.518], ["Nd", 0.6786, 0.0035, 0.6752], ["Nd", 0.18, 0.1967, 0.7301], ["O", 0.0049, 0.0091, 0.577], ["O", 0.9692, 0.7688, 0.9472], ["O", 0.4508, 0.4759, 0.4731], ["O", 0.1547, 0.5838, 0.7559], ["O", 0.1652, 0.0707, 0.6823], ["O", 0.5001, 0.0127, 0.7115], ["O", 0.6289, 0.6355, 0.5824], ["Nd", 0.5105, 0.1716, 0.9035], ["O", 0.1458, 0.9617, 0.945], ["Nd", 0.8302, 0.0943, 0.5953], ["O", 0.0696, 0.1879, 0.7931], ["Nd", 0.9565, 0.8127, 0.5994], ["O", 0.488, 0.261, 0.8284], ["Nd", 0.4551, 0.1303, 0.579], ["Nd", 0.1825, 0.155, 0.9217], ["Nd", 0.8992, 0.6742, 0.8325], ["Nd", 0.0207, 0.5093, 0.5947], ["O", 0.5664, 0.0104, 0.8784], ["O", 0.3216, 0.7752, 0.8861], ["Nd", 0.8557, 0.2751, 0.6711], ["O", 0.8675, 0.3959, 0.9615], ["O", 0.0946, 0.0774, 0.8671], ["O", 0.5464, 0.8701, 0.6471], ["O", 0.3146, 0.8169, 0.6997], ["Nd", 0.7197, 0.4213, 0.9133], ["O", 0.8243, 0.4713, 0.6971], ["O", 0.2697, 0.4363, 0.5846], ["O", 0.704, 0.4306, 0.5168], ["O", 0.8701, 0.6355, 0.6033], ["Nd", 0.2604, 0.8176, 0.5681], ["O", 0.2968, 0.5455, 0.9413]]}, "definitions": "The barrier for holes is the channel's valence edge less the insulator's, and that for electrons is the insulator's conduction edge less the channel's. By our own rule, the glass's valence edge passes over one filled level for every 20 anions, which in oxides usually puts it 0.2 to 0.7 eV under the highest, and with nitrogen can put it further. Its conduction edge passes over up to as many empty levels that are spread over fewer than ten atoms.", "run_times": ["r²SCAN and HSE06 on the channel's crystal in our DFT code (8 atoms): 28 s on 16 vCPUs (AMD EPYC).", "melt, quench and vibrations of the glass with PET-MAD, 6 runs (95 atoms): 1,860 to 2,078 s each on 4 vCPUs (AMD EPYC).", "r²SCAN relaxation of the glass in our DFT code, 6 runs (95 atoms): 143 to 691 s each on 16 vCPUs (AMD EPYC, Intel Xeon).", "levels of the glass in our DFT code, once with HSE06 and twice with dielectric-dependent PBE0, 6 runs (95 atoms): 255 to 420 s each on 16 vCPUs (AMD EPYC, Intel Xeon).", "melt and quench of the insulator on the channel with PET-MAD, 10 runs (230 atoms): 624 to 1,561 s each on 16 vCPUs (AMD EPYC, Intel Xeon).", "r²SCAN relaxation of the stack in our DFT code, 10 runs (230 atoms): 299 to 681 s each on 16 vCPUs (AMD EPYC, Intel Xeon)."]}